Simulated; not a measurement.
{"formula": "C20H10F2N2O2", "space_group": "P-1", "property": "relaxed structure and formation energy", "method": {"name": "r²SCAN+rVV10", "program": "dft", "known_error": "On molecular and organic crystals with hydrogen in our tests, none with a Hubbard U, it put 14 formation energies 0.1 eV per atom below their measured enthalpies, and made volumes 5% too small, on average. Its competing phases and elements may have used any of our builds. Put on one zero, their energies agreed within 0.13 meV per atom in nine of ten, but about one magnetic run in fifty ended in another state."}, "notes": ["The hull is built from a list of measured and predicted phases of these elements, in the same method. Most of those were relaxed by a learned potential and then loosely by DFT, which in a few left the potential's cell as it was.", "The formation energy leaves out zero-point energy, which matters with so much hydrogen.", "The cohesive energy is relative to free atoms, and not to free molecules.", "An organic compound can lie far above the hull and still keep, since its bonds change only over high barriers.", "The groups are judged by their atoms' distances, and leave out bonds to metals.", "A label such as C1 counts that element's sites, in the structure's order.", "The formation energy is relative to graphite, H₂ molecules, O₂ molecules, N₂ molecules and F₂ molecules.", "Our list of phases has no other structure of this formula, so none was compared.", "In a crystal of molecules, the gap in r²SCAN+rVV10 was typically 35 to 45% narrower than by G₀W₀ in our tests."], "values": {"formation_energy_eV_per_atom": -0.102, "energy_above_hull_meV_per_atom": 369, "cohesive_energy_eV_per_atom": 5.51, "band_gap_eV": 2.95, "gap_is_direct": false, "least_direct_gap_eV": 3.02, "density_g_per_cm3": 1.58, "volume_Å3_per_atom": 10.19, "magnetic_order": "none", "covalent_groups_of_non_metals_per_formula_unit": {"C20H10F2N2O2": 1}, "dimensions_of_bonding": 0, "is_polar": false, "nearest_neighbours_Å": {"C–H": 1.08, "C–N": 1.16, "C–F": 1.34, "C–O": 1.36, "C–C": 1.37}, "neighbours": {"C1, C3, C4, C9 and C10": "1 H at 1.08 Å and 2 C at 1.37 to 1.40 Å (C–C–C 118 to 120°)", "C2 and C8": "1 O at 1.36 to 1.39 Å and 2 C at 1.39 to 1.40 Å", "C5": "1 F at 1.34 Å and 2 C at 1.37 and 1.40 Å", "C6": "1 N at 1.16 Å and 1 C at 1.42 Å (N–C–C 178°)", "C7": "3 C (2 at 1.40 and 1 at 1.42 Å)", "H1, H2, H3, H4 and H5": "1 C at 1.08 Å", "O": "2 C at 1.36 and 1.39 Å (119° apart)", "N": "1 C at 1.16 Å", "F": "1 C at 1.34 Å"}, "lowest_mixture_of_other_formulas": [{"formula": "C", "share_of_atoms": 0.542}, {"formula": "NH4F", "space_group": "P-43m", "share_of_atoms": 0.167, "formation_energy_eV_per_atom": -0.962, "structure_is_from": "our own calculations"}, {"formula": "NH4HCO3", "space_group": "Pccn", "share_of_atoms": 0.139, "formation_energy_eV_per_atom": -0.965, "structure_is_from": "the Materials Project"}, {"formula": "NH4HF2", "space_group": "Pmna", "share_of_atoms": 0.111, "formation_energy_eV_per_atom": -1.183, "structure_is_from": "the Materials Project"}, {"formula": "H2O", "space_group": "R-3", "share_of_atoms": 0.042, "formation_energy_eV_per_atom": -1.067, "structure_is_from": "the Materials Project"}], "energy_above_that_mixture_meV_per_atom": 369}, "measured": ["Measured at an unlisted temperature: a = 6.980 Å, b = 7.615 Å, c = 8.294 Å, α = 106.38°, β = 93.70° and γ = 109.08° (Zhang et al., Acta Crystallographica E, 2009; COD 2223438). The relaxed volume is 6.8% smaller. In the measured cell, the relaxed fractional coordinates put every atom but H within 0.10 Å of its measured place, and every H within 0.29 Å. A measured place of H is often rough, above all where it was found with X-rays, which hardly see H and put it too near the atom that it is bonded to.", "Measured: volume 10.94 Å³/atom (293 K, diffraction)."], "structure": {"cell": {"a": 6.849, "b": 7.443, "c": 8.296, "alpha": 108.5, "beta": 93.32, "gamma": 111.17}, "sites": [["C", "2i", 0.0596, 0.1546, 0.4293], ["C", "2i", 0.1539, 0.9564, 0.5742], ["C", "2i", 0.2147, 0.1098, 0.5039], ["C", "2i", 0.2203, 0.8485, 0.0526], ["C", "2i", 0.2322, 0.9234, 0.9203], ["C", "2i", 0.2595, 0.5975, 0.1671], ["C", "2i", 0.262, 0.6718, 0.029], ["C", "2i", 0.2844, 0.8288, 0.7645], ["C", "2i", 0.3116, 0.5728, 0.873], ["C", "2i", 0.3233, 0.6523, 0.7423], ["H", "2i", 0.106, 0.2756, 0.3756], ["H", "2i", 0.1834, 0.9278, 0.1728], ["H", "2i", 0.3405, 0.4346, 0.8548], ["H", "2i", 0.3829, 0.1936, 0.5095], ["H", "2i", 0.3623, 0.5795, 0.6207], ["O", "2i", 0.316, 0.9148, 0.6409], ["N", "2i", 0.263, 0.5391, 0.2805], ["F", "2i", 0.2003, 0.0967, 0.9431]], "relaxed_in": "r²SCAN+rVV10", "before_relaxation": {"source": "a measured one from the Crystallography Open Database", "space_group": "P-1", "cell": {"a": 6.98, "b": 7.615, "c": 8.294, "alpha": 106.38, "beta": 93.7, "gamma": 109.08}, "sites": [["C", "2i", 0.0514, 0.1523, 0.4324], ["C", "2i", 0.1518, 0.958, 0.5762], ["C", "2i", 0.2042, 0.1087, 0.5092], ["C", "2i", 0.2256, 0.8453, 0.0564], ["C", "2i", 0.238, 0.9219, 0.9251], ["C", "2i", 0.259, 0.5934, 0.1718], ["C", "2i", 0.2601, 0.6714, 0.0322], ["C", "2i", 0.2823, 0.8307, 0.7707], ["C", "2i", 0.3023, 0.5761, 0.878], ["C", "2i", 0.3137, 0.6573, 0.7484], ["H", "2i", 0.0856, 0.255, 0.3871], ["H", "2i", 0.1949, 0.9084, 0.1592], ["H", "2i", 0.3229, 0.4581, 0.8619], ["H", "2i", 0.342, 0.1816, 0.5152], ["H", "2i", 0.3429, 0.5941, 0.6448], ["O", "2i", 0.314, 0.9188, 0.6463], ["N", "2i", 0.2645, 0.5341, 0.2835], ["F", "2i", 0.2108, 0.0937, 0.9471]]}}, "notes_on_the_results": {"notes": ["DFT reaches this structure both by itself and after a learned potential has taken the relaxation's first steps. No distortion of lower symmetry was looked for, except any that an order of spins or orbitals brings, so the crystal may be unstable against one.", "Its volume ends 7% smaller than in the measured structure from which it began. The calculation leaves out thermal and zero-point expansion.", "The strongest bonds, judged by their lengths, form separate C₂₀H₁₀O₂N₂F₂ groups, and the shortest contact between those is H–N at 2.28 Å. Between atoms other than H it is F–F at 2.97 Å.", "The NH₄F in the mixture lies 11 meV per atom below a measured form, which is in space group P6_3mc (COD 2107259).", "No moments survive from a start with parallel spins.", "The band gap is indirect, from a point near k = (0.07, −0.19, 0.38) to the zone-boundary point k = (0, 0.5, 0). The least direct gap lies at a point near k = (0.02, 0.39, −0.29). Here k is in the reciprocal axes of the conventional cell."]}, "run_times": {"relaxation_and_ground_state": ["The learned potential PET-MAD, first guess at the structure, which DFT may not use (36 atoms): 20 s on 4 vCPUs (Intel Xeon).", "r²SCAN+rVV10 single point, 2 runs (36 atoms, 36 k-points, spin-polarised): 11 s each on 16 vCPUs (AMD EPYC).", "r²SCAN+rVV10 relaxation, 5 runs (36 atoms): from 10 s (36 k-points, 2 steps) to 36 s (36 k-points, 16 steps) on 16 vCPUs (AMD EPYC), summing to 94 s.", "r²SCAN+rVV10 single point with band energies, 3 runs (36 atoms, 36 k-points): from 8 s (bands at 60 k-points) to 15 s (bands at 125 k-points) on 16 vCPUs (AMD EPYC), summing to 34 s.", "Together these used 41 vCPU-minutes."]}}